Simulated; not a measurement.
{"formula": "La3NiSi3", "space_group": "Imm2", "property": "electric field gradients and quadrupole couplings", "method": {"name": "r²SCAN", "program": "our DFT code", "known_error": "In our tests on 74 crystals, none a known magnet or with a U, 83 quadrupole couplings lay typically 10% from the measured ones, but small ones can be far off, and in four salts with nearly degenerate d orbitals Fe's Mössbauer splittings were mostly 1.6 to 3 times too large."}, "notes": ["The gradients are for atoms at rest. Vzz is the tensor's principal value of largest size. A coupling is the size of eQVzz/h, for the isotope's tabulated quadrupole moment Q (Stone, IAEA, INDC(NDS)-0833, 2021). A site's number counts its element's sites in the structure's order.", "The gradient at Ni is less sure than the known error says. In our repeats of gradients over 0.3 × 10²¹ V/m² that passed our other checks, our DFT code's and VASP's sizes differed by over a quarter at 17 of 48 sites of Ni and 12 of 44 of Ir, against 4% of all others.", "The gradients are those of the magnetic state, whose order, uneven filling of the orbitals or slight distortion can give a site a gradient or an asymmetry that the structure's symmetry forbids. Where it makes a site's atoms differ, the largest is given. An NQR line leaves out the hyperfine field of that order, which would split it."], "caution": "Some of these results are doubtful; see the notes after them.", "values": {"sites": {"La1": {"Vzz_1e21_V_per_m2": 9.37, "asymmetry": 0.17, "Vzz_axis": "along c (towards a neighbouring Si)", "isotope": "139La", "quadrupole_coupling_size_MHz": 46.7, "highest_NQR_line_MHz": 9.97}, "La2": {"Vzz_1e21_V_per_m2": 3.07, "asymmetry": 0.04, "Vzz_axis": "along a", "isotope": "139La", "quadrupole_coupling_size_MHz": 15.3, "highest_NQR_line_MHz": 3.28}, "La3": {"Vzz_1e21_V_per_m2": -6.04, "asymmetry": 0.4, "Vzz_axis": "along b", "isotope": "139La", "quadrupole_coupling_size_MHz": 30.1, "highest_NQR_line_MHz": 6.34}, "Ni": {"Vzz_1e21_V_per_m2": 7.17, "asymmetry": 0.48, "isotope": "61Ni", "quadrupole_coupling_size_MHz": 28.1, "highest_NQR_line_MHz": 14.6}, "Si1": {"Vzz_1e21_V_per_m2": -1.06, "asymmetry": 0.47}, "Si2": {"Vzz_1e21_V_per_m2": -2.55, "asymmetry": 0.97}, "Si3": {"Vzz_1e21_V_per_m2": 3.47, "asymmetry": 0.28}}}, "structure": {"cell": {"a": 4.088, "b": 4.414, "c": 18.307}, "sites": [["La", "2a", 0, 0, 0], ["La", "2a", 0, 0, 0.3647], ["La", "2b", 0, 0.5, 0.6797], ["Ni", "2b", 0, 0.5, 0.1131], ["Si", "2a", 0, 0, 0.5499], ["Si", "2a", 0, 0, 0.8166], ["Si", "2b", 0, 0.5, 0.2373]], "relaxed_in": "r²SCAN", "starting_structure": "a calculated one from the Materials Project"}, "ground_state": {"method": "r²SCAN", "program": "our DFT code", "energy_above_hull_meV_per_atom": 27, "magnetic_order": "ferromagnetic", "kind_of_order_is_decided_in_this_method": false}, "notes_on_the_results": {"notes": ["At Ni, Si1, Si2 and Si3, a coarser mesh of k-points may change the gradient by up to a quarter, or by 0.04 × 10²¹ V/m² where it is small.", "Where the asymmetry is near 1, Vzz's sign and axis say little.", "The remaining notes are on the crystal's structure and ground state.", "Learned potentials relaxed some other structures of this formula and put them higher, and DFT didn't calculate them, so one may still be lower.", "The magnetic order is undecided, since a rougher run with opposed spins, which are slight within the atomic spheres, ended near or below parallel spins and wasn't followed up. DFT often gives a metal weak moments that the real one lacks, so this one's may not be real."]}, "run_times": {"this_property": ["Our DFT code, r²SCAN single point with electric field gradients, 2 runs (7 atoms, spin-polarised): 54 s (1,296 k-points) and 1.9 min (2,560 k-points) on 16 vCPUs (AMD EPYC)."]}}